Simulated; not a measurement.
{"step": "HCHO* → CH2* + O*", "face": "Al₃Ti(110)", "about": "Part of a network of reactions for the thermal atomic layer deposition of Al3Ti on itself. The slab was cut from the crystal at rev-vdW-DF2's lattice (a = 3.833, c = 8.610 Å), and is 8.1 Å thick, with its lowest 57% of atoms held and Al outermost. In rev-vdW-DF2 it had the lowest surface energy of 23 endings of 9 low-index faces that aren't polar, each in its smallest cell, at chemical potentials midway between those of the film's equilibria with its two neighbouring solids. In rev-vdW-DF2's tests of this slab with Cl, CO and an adatom, a finer k-mesh than the energies' moved an energy of adsorption by up to 0.03 eV (1.9%), a wider cell (where the site was the same) by 0.007 eV (0.5%), and more held layers by 0.07 eV (4.5%), where the percentages are of those energies' mean size.", "method": "Plane-wave PAW DFT in our DFT code. rev-vdW-DF2 made the structures and vibrations, from starts that learned potentials proposed, and r²SCAN+rVV10, optB88-vdW and RPBE are single points on those structures. optB88-vdW is close kin to rev-vdW-DF2, so their agreement shows little, and RPBE has no dispersion, so it binds large fragments too weakly. A star marks what is adsorbed. Each fragment is alone in its cell on a clean face, where a film that grows is crowded and rough. Energies are electronic, with no zero-point energy unless they say so. The slab is Al66Ti18, with its lowest 48 atoms held, in a cell of 1.40 nm² by 25 Å, with a dipole correction. Its k-mesh is 2×2 shifted for structures and 3×3 shifted for energies, which are extrapolated from a Gaussian smearing of 0.2 eV. Each energy had a search for lower electronic states. rev-vdW-DF2's also tested for a magnet, and the other methods have spin only where it found one. Wavenumbers are with the slab held still, so by the reduced mass the stretch of a bond to one of its atoms is too low, by up to about half where that atom is much the lighter. Reactants and products are each at their lowest found, and apart, from runs that aren't among those timed here. Free molecules and solids were relaxed in rev-vdW-DF2 too, in cells and meshes of their own, and each method has one cutoff for them and the slab. Atoms count as bonded within 1.22 times the sum of their covalent radii plus 0.1 Å, and hollows of different stacking aren't told apart.", "search": "The learned potential PET-MAD began 18 scans and 40 guesses with the bonds half made, and refined the lowest, which it also tried at 24 other places. Another learned potential climbed from 32 copies of the lowest tops. DFT tried 2 of the lowest paths, and a lower one may exist. Moves between sites and conformers are taken to be faster than the step. One calculator jumped between all these structures, which is the likely cause of any warning on its trajectory's energy.", "known_errors": ["Against 15 barriers of small molecules on Ru, Rh, Ir and NiAl, derived from measurements (three are those of functionals that match molecular beams, one of them RPBE), the mean absolute error was 0.41 eV (46% of the mean size) in rev-vdW-DF2, 0.50 (55%) in r²SCAN+rVV10, 0.35 (39%) in optB88-vdW and 0.16 (18%) in RPBE. On average rev-vdW-DF2 put the 7 from the gas 0.56 eV (77%) too low, the 5 splittings on the surface 0.29 eV (31%) too low and the 3 recombinations 0.28 eV (22%) too high. In rev-vdW-DF2, 29 differences between them of over 0.2 eV (0.87 on average) were 58% off, and 86% had the right sign. So rev-vdW-DF2 missed our pass mark (0.2 eV and 25%, with differences under 50% off and 85% right in sign). RPBE met it. Trends between faces are barely tested. No measured case had a halogen, a precursor or a large ligand, or was on Mo or a silicide.", "A random 162 steps were searched again on PET-MAD alone, about three times as hard and from another seed. In rev-vdW-DF2 its top was over 0.1 eV lower (about 14% of a typical barrier) in 24, and that much higher in 11. Only 10 of the lower ones were converged saddles that lead to the products, and those were at most 0.5 eV lower.", "As a test of the program alone, VASP made r²SCAN+rVV10 single points on the same structures for 1099 steps of smaller fragments without spin. Its barriers differed from our DFT code's by a mean 0.004 eV (0.6% of their mean size), and by at most 0.03."], "outcome": "The top is a saddle that was converged on DFT's forces, with a negative curvature along its mode. DFT relaxations from its two sides gave the structures before and after it. Those could stop at 0.05 eV/Å, so either may be a shelf and no true minimum.", "top_above_the_reactants_eV": {"rev-vdW-DF2": 0.4, "r²SCAN+rVV10": 0.41, "optB88-vdW": 0.43, "RPBE": 0.48, "range": "0.08 eV, 19% of their mean size (0.03 eV without RPBE)"}, "top_above_the_free_molecule_eV": {"rev-vdW-DF2": -1.2, "r²SCAN+rVV10": -1.29, "optB88-vdW": -1.27, "RPBE": -0.34, "range": "0.95 eV, 93% of their mean size (0.09 eV without RPBE)", "signs": "agree"}, "reaction_energy_eV": {"rev-vdW-DF2": -1.77, "r²SCAN+rVV10": -1.91, "optB88-vdW": -1.83, "RPBE": -1.68, "range": "0.23 eV, 13% of their mean size (0.14 eV without RPBE)", "signs": "agree"}, "rates": {"about": "By transition-state theory, at kT/h over the highest in free energy of the top and the two sides, with no tunnelling, diffusion or count of equivalent paths. Where two fragments meet, a constant is per site, and is to be multiplied by both coverages. The adsorbate's atoms vibrate harmonically on a rigid slab, with imaginary modes and those under 50 cm⁻¹ raised to that, which understates the entropy of what is loosely bound.", "°C": [200, 300, 400], "forward": {"rev-vdW-DF2_zero_point_change_to_the_top_eV": -0.08, "rev-vdW-DF2_prefactor_over_the_top_at_300_°C_per_s": "1.1e+13", "log10_rate_constant_per_s": {"rev-vdW-DF2": [9.6, 10.3, 10.7], "r²SCAN+rVV10": [9.5, 10.2, 10.7], "optB88-vdW": [9.3, 10.0, 10.5], "RPBE": [8.7, 9.6, 10.1], "range": [0.9, 0.7, 0.6], "range_without_RPBE": [0.3, 0.3, 0.2]}}, "backward": {"rev-vdW-DF2_zero_point_change_to_the_top_eV": 0.02, "rev-vdW-DF2_prefactor_over_the_top_at_300_°C_per_s": "9.2e+12", "log10_rate_constant_per_s": {"rev-vdW-DF2": [-10.3, -6.2, -3.4], "r²SCAN+rVV10": [-11.9, -7.6, -4.5], "optB88-vdW": [-11.3, -7.1, -4.1], "RPBE": [-10.2, -6.1, -3.3], "range": [1.7, 1.5, 1.2], "range_without_RPBE": [1.6, 1.4, 1.1]}}, "from_the_gas": {"about": "Of an ideal gas that is trapped at every collision, and then either leaves or takes this step, on 15 sites a nm².", "collisions_per_site_and_s_at_10_Pa": [15000.0, 13000.0, 12000.0], "log10_chance_per_collision": {"rev-vdW-DF2": [0.0, 0.0, 0.0], "r²SCAN+rVV10": [0.0, 0.0, 0.0], "optB88-vdW": [0.0, 0.0, 0.0], "RPBE": [-0.8, -1.3, -1.6], "range": [0.8, 1.3, 1.6], "range_without_RPBE": [0.0, 0.0, 0.0]}}}, "in_rev-vdW-DF2": {"apart": {"HCHO*": "C to 1 Al; O to 1 Al and 1 Ti", "CH2*": "C to 2 Al and 1 Ti", "O*": "O to 2 Al and 1 Ti"}, "along_the_path": {"before": {"eV_against_the_top_on_the_structures_mesh": -0.24, "parting_C1–O4_Å": 1.46, "bonded": "C to 1 Ti; O to 2 Al and 1 Ti"}, "top": {"eV_against_the_top_on_the_structures_mesh": 0.0, "parting_C1–O4_Å": 1.78, "bonded": "C to 1 Ti; O to 2 Al and 1 Ti"}, "after": {"eV_against_the_top_on_the_structures_mesh": -2.3, "parting_C1–O4_Å": 3.39, "bonded": "C to 2 Al; O to 2 Al and 1 Ti"}}, "at_the_top": {"bonds_to_the_slab_Å": {"C1–Ti(s)": [2.21], "O4–Al(s)": [1.84, 1.84], "O4–Ti(s)": [2.42]}, "own_bonds_Å": {"C1–H2": 1.1, "C1–H3": 1.1, "C1–O4": 1.78}, "bader_charge_e": -1.82, "bader_charges_e": {"C1": -0.41, "H2": 0.02, "H3": 0.02, "O4": -1.44}, "work_function_eV": {"clean": 4.3, "with_it": 4.15}, "d_band_centre_of_the_bonded_atoms_when_clean_eV": 1.23, "largest_move_of_a_slab_atom_Å": 0.17, "wavenumbers_cm-1": "526i 166 171 346 422 497 574 869 1047 1335 2898 2954", "structure_Å": "C1 0.00 0.00 1.02; H2 0.89 -0.08 1.67; H3 -0.89 -0.08 1.67; O4 0.00 1.76 0.76; Ti(s) 0.00 0.30 -1.17; Al(s) 1.51 2.51 0.01; Al(s) -1.51 2.51 0.01"}}, "notes": ["No barrier was sought between the gas and its adsorbed state."], "run_times": ["a search for a fragment's poses with the learned potential PET-MAD (88 atoms): 158 s on 16 vCPUs (AMD EPYC).", "a search for a step's saddles with the learned potential PET-MAD (88 atoms): 966 s on 16 vCPUs (AMD EPYC).", "rev-vdW-DF2 search for a saddle and its ends in our DFT code, with the learned potential PET-MAD choosing the steps, 2 runs (88 atoms): 412 to 477 s each on 16 vCPUs (AMD EPYC).", "rev-vdW-DF2 relaxation of a slab in our DFT code (84 atoms): 22 s on 16 vCPUs (AMD EPYC).", "rev-vdW-DF2 single point on a slab in our DFT code, with a search for lower electronic states, 3 runs (84 to 88 atoms): 16 to 263 s each on 16 vCPUs (AMD EPYC).", "r²SCAN+rVV10 single point on a slab in our DFT code, with a search for lower electronic states, 2 runs (84 to 88 atoms): 87 to 164 s each on 16 vCPUs (AMD EPYC, Intel Xeon).", "optB88-vdW single point on a slab in our DFT code, with a search for lower electronic states, 2 runs (84 to 88 atoms): 23 to 144 s each on 16 vCPUs (AMD EPYC, Intel Xeon).", "RPBE single point on a slab in our DFT code, with a search for lower electronic states, 2 runs (84 to 88 atoms): 21 to 74 s each on 16 vCPUs (AMD EPYC, Intel Xeon).", "searches for saddles and their ends with a learned potential, and not DFT (88 atoms): 8 s on one shared H100.", "rev-vdW-DF2 force constants of an adsorbate by finite differences in our DFT code (88 atoms): 327 s on 16 vCPUs (AMD EPYC)."]}